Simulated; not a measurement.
{"formula": "PaNbVO6", "space_group": "P-31c", "property": "refractive index and optical absorption", "method": {"name": "r²SCAN+U by independent particles, moved to HSE06's gap, without excitons, local fields, phonons or spin–orbit coupling", "program": "dft", "known_error": "We have no test on magnets, and in our tests on 54 other crystals with direct gaps over 1.2 eV, it missed the refractive index measured below the gap by 3% on average."}, "notes": ["In a magnet one shift for all transitions is crude, and those within an ion's own shell, which colour many such crystals, are missing. If p, d or f levels of Pa form a band edge, spin–orbit coupling mixes them, which can brighten a weak or forbidden transition, though not one that parity forbids. r²SCAN+U misplaces the f levels of Pa, so the transitions from or to them are unreliable.", "HSE06 can hold up moments and open a false gap in a compound that is really a metal, as many with one d electron or a mixed valence are.", "The onsets share the error of HSE06's gap. In our tests on seven magnetic oxides of Ti or V, HSE06's gap was 0.9 to 2.2 eV wider than the measured one.", "The remaining notes are on the crystal's structure and ground state.", "Few compounds of Pa have been made, so a missing competing phase is likelier than usual.", "In our tests on oxides, the gap in r²SCAN with a U missed measured ones by 0.5 eV on average, and was about as often too wide as too narrow.", "r²SCAN+U can choose the wrong magnetic order, or give one to a crystal that really has none."], "caution": "The crystal's structure or ground state is in some doubt; see the notes after the results.", "values": {"refractive_index_at_long_wavelengths": 2.52, "electronic_permittivity": 6.33, "refractive_index_at_589_nm": 3.15, "refractive_index_at_589_nm_by_polarisation": {"across c": 3.12, "along c": 3.2}, "birefringence_at_long_wavelengths": 0.19, "birefringence_at_589_nm": 0.082, "abbe_number": null, "onset_of_direct_absorption_at_1_per_μm_eV": 2.11, "onset_above_band_gap_eV": 0.03, "onset_of_direct_absorption_at_10_per_μm_eV": 2.37, "direct_absorption_at_589_nm_per_μm": 0, "efficiency_of_an_ideal_solar_cell_0.5_μm_thick_by_direct_absorption_percent": 20.1}, "structure": {"cell": {"a": 5.281, "c": 9.136}, "sites": [["Pa", "2c", "1/3", "2/3", 0.25], ["Nb", "2b", 0, 0, 0], ["V", "2d", "2/3", "1/3", 0.25], ["O", "12i", 0.0146, 0.3209, 0.6237]], "relaxed_in": "r²SCAN+U (U = 1 eV on V)", "starting_structure": "a calculated one from the Alexandria database"}, "ground_state": {"method": "r²SCAN+U", "program": "dft", "energy_above_hull_meV_per_atom": 94, "magnetic_order": "antiferromagnetic", "kind_of_order_is_decided_in_this_method": false}, "notes_on_the_results": {"notes": ["Every transition is moved up by 0.84 eV, which makes the least direct gap 2.11 eV, as in HSE06. The band gap in HSE06 is 2.08 eV, and without phonons nothing is absorbed between the two.", "The transition across r²SCAN+U's least direct gap, at M, is weak: its Kane energy 2|p|²/m is 0.03 eV, as a mean over polarisations (0.01 across c and 0.07 along c). The first transition at that point whose mean Kane energy is 1 eV or more lies 2.93 eV higher.", "The polarisations' onsets lie close together: their spread, from where one reaches 1 per μm to where all do, is 0.03 eV.", "Up to 9 eV, the mean ε₂, smoothed by 0.1 eV, has peaks of 6.5 at 2.6 eV, 1.3 at 4.1 eV and 7.3 at 5.8 eV.", "The mean index rises by 0.1405 from 656 to 486 nm, for an Abbe number of 15.3, which doesn't count, since the crystal absorbs at or near those wavelengths.", "Sunlight (AM1.5G) offers 12.9 mA/cm² above the band gap of 2.08 eV, of which a film 500 nm thick on a mirror, with no reflection at its front, absorbs 12.3. With only the radiative loss of a perfect absorber with that gap, a film's efficiency would be 20.1%.", "The remaining notes are on the crystal's structure and ground state.", "The magnetic order is undecided, since the lowest states are too close to rank with confidence.", "The gap depends on the order: in r²SCAN+U and on the same k-points, another state, with a net moment of 3.0 μB per formula unit, has a gap that is 0.10 eV narrower."]}, "run_times": {"this_property": ["HSE06 single point with band energies (18 atoms, 48 k-points, bands at 4 k-points, spin-polarised): 3.6 min on 16 vCPUs (Intel Xeon).", "r²SCAN+U single point with independent-particle optics, 2 runs (18 atoms, 196 k-points, spin-polarised): 59 s (1 k-point for the optics, 67 empty bands) and 20 min (94 empty bands, k·p interpolation between the k-points) on 16 vCPUs (Intel Xeon).", "Together these used 6.6 vCPU-hours."]}}